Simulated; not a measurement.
{"formula": "MgCo4Ga11", "space_group": "P2/m", "property": "orbital make-up of the electronic states", "method": {"name": "r²SCAN, with Löwdin's projections of the states", "program": "our DFT code", "known_error": "In our tests on 61 crystals, our DFT code and VASP agreed within 0.05 eV on a centre and 1 point on a share nine times in ten, but another choice of orbitals often changes a share by 10 to 60% of itself, and typically moves a centre by 0.1 eV, or by 0.3 for an early metal's d and 0.7 for a metal's p."}, "notes": ["Our DFT code projects the states on free atoms' orbitals, made orthogonal by Löwdin's method, and our own script averages over energy, so counts and shares are approximate.", "A shell's centre is the mean energy of the middle 80% of its filled states, over all its element's atoms, and its marks are the means around their 10% and 90% points. Its count includes its share of the bonds, so a formally empty shell has one too.", "Energies are from the Fermi level, and states are counted down to −12 eV, or −17 for Ga 4s and Ga 4p. A shell may have gaps between its marks, so its centre is a mean and needn't be a level. Weight in a distant band can pull a mark far out, and the centre too.", "Densities of states are of both spins, and are converged to about 5%, except beside narrow peaks and in dips. Those at the Fermi level are averaged over about 0.1 eV, so beside a steep edge they take in its tail.", "The rest of the states lies in shells that aren't named, such as most elements' outer s, or in no orbital, as between the atoms. Most metals' empty p shells aren't projected on, so their neighbours' counts and shares take in part of that weight.", "The remaining notes are on the crystal's structure and ground state.", "r²SCAN puts the magnetic metals Cr, Fe and Co too low in energy beside many of their compounds, so one that has been made can seem unstable, most of all where that element is among its competing phases."], "structure": {"cell": {"a": 6.199, "b": 6.222, "c": 6.393, "beta": 91.45}, "sites": [["Mg", "1a", 0, 0, 0], ["Co", "2m", 0.1614, 0, 0.6429], ["Co", "2n", 0.3451, 0.5, 0.1555], ["Ga", "1b", 0, 0.5, 0], ["Ga", "1g", 0.5, 0, 0.5], ["Ga", "1h", 0.5, 0.5, 0.5], ["Ga", "4o", 0.1453, 0.244, 0.3469], ["Ga", "4o", 0.3484, 0.2559, 0.8464]], "relaxed_in": "r²SCAN", "starting_structure": "a guess, made by putting other elements into another crystal's structure, and relaxing or resizing it with learned potentials"}, "values": {"filled_shells": {"Co 3d": {"electrons_per_atom": 8.0, "centre_eV": -2.12, "lower_mark_eV": -3.8, "upper_mark_eV": -0.9}, "Ga 4s": {"electrons_per_atom": 1.1, "centre_eV": -6.62, "lower_mark_eV": -10.2, "upper_mark_eV": -2.9}, "Ga 4p": {"electrons_per_atom": 2.1, "centre_eV": -4.14, "lower_mark_eV": -8.9, "upper_mark_eV": -1.1}}, "states_at_the_fermi_level_per_eV_per_atom": 0.31, "mean_states_per_eV_per_atom_in_ranges_from_the_fermi_level": {"−1.5 to 0 eV": 0.46, "−0.3 to 0 eV": 0.52, "0 to 0.3 eV": 0.26, "0 to 1.5 eV": 0.37}, "shares_at_the_fermi_level_percent": {"Co 3d": 53, "Ga 4p": 40, "Ga 4s": 5, "the rest": 2}, "states_at_the_fermi_level_per_eV_per_atom_of_its_element": {"Co 3d": 0.65, "Ga 4s": 0.024, "Ga 4p": 0.18}}, "ground_state": {"method": "r²SCAN", "program": "our DFT code", "energy_above_hull_meV_per_atom": 8, "magnetic_order": "none"}, "notes_on_the_results": {"notes": ["Within 1.5 eV of the Fermi level the density of states, per eV and atom and averaged over about 0.1 eV, is highest (1.03) at −1.20 eV. Within 1.5 eV of the Fermi level it is lowest (0.047) at −0.50 eV."]}, "run_times": {"this_property": ["Our DFT code, r²SCAN single point with density of states (16 atoms, 6×6×6 k-mesh, 11×11×11 k-mesh for the density of states): 61 s on 16 vCPUs (AMD EPYC)."]}}